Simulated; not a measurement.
{"formula": "Pm5SmN6", "space_group": "C2/m", "property": "effective masses", "method": {"name": "r²SCAN without spin–orbit coupling or phonons, as the bare bands' conductivity masses, averaged over each edge's carriers at 300 K", "program": "Our DFT code and BoltzTraP2 26.3.1"}, "notes": ["A carrier's mass is the harmonic mean over directions.", "The distance to the next band is the least at one k-point, among the states within 0.1 eV of the edge.", "Real 4f levels, which are left out, can lie within the gap, and then take the place of a band edge.", "Coordinates of k are in the reciprocal axes of the conventional cell.", "The remaining notes are on the crystal's structure and ground state.", "Pm and Sm are calculated as trivalent, with their 4f electrons held in the core, so those moments and levels are left out. Their PAW files are pslibrary's, regenerated with an added f projector that was set by agreement with VASP.", "Sm's empty 4f level may really lie below the conduction band, and narrow the gap."], "caution": "Some of these results are doubtful; see the notes after them.", "values": {"electron_mass_mₑ": 0.13, "electron_density_of_states_mass_mₑ": 0.4, "effective_density_of_conduction_states_at_300_K_per_cm3": 6.5e+18, "conduction_bottom_at": "zone-boundary point k = (0, 1, 0)", "distance_to_the_next_conduction_band_eV": 1.33, "hole_mass_mₑ": 0.47, "hole_masses_by_direction_mₑ": {"at 9° from the normal to the ab plane": 0.47, "across that direction": 0.48}, "hole_density_of_states_mass_mₑ": 1.2, "effective_density_of_valence_states_at_300_K_per_cm3": 3.3e+19, "valence_top_at": "Γ", "distance_to_the_next_valence_band_eV": 0.0}, "structure": {"cell": {"a": 6.239, "b": 10.805, "c": 6.238, "beta": 109.46}, "sites": [["Pm", "2a", 0, 0, 0], ["Pm", "4g", 0, 0.3336, 0], ["Pm", "4h", 0, 0.1667, 0.5], ["Sm", "2d", 0, 0.5, 0.5], ["N", "4i", 0.2512, 0, 0.7493], ["N", "8j", 0.249, 0.3341, 0.7492]], "relaxed_in": "r²SCAN", "starting_structure": "a calculated one from the Alexandria database"}, "ground_state": {"method": "r²SCAN", "program": "our DFT code", "energy_above_hull_meV_per_atom": 0, "magnetic_order_without_4f_moments": "none"}, "notes_on_the_results": {"notes": ["Three bands meet at the valence top, to within 5 meV.", "HSE06 puts the conduction bottom at zone-boundary point k = (0.5, 0.5, −0.5), so the electrons' masses may differ from these.", "The gap of these bands, 0.16 eV, is well under HSE06's, 0.62, so a light band's mass is probably too light.", "The remaining notes are on the crystal's structure and ground state.", "In r²SCAN, a gap as narrow as this crystal's is often half the real one, or less."], "on_the_method": {"known_error": "These bands' gap is far from HSE06's, which our tests don't cover, and a light band's mass can then be off by a factor of two or more."}}, "run_times": {"this_property": ["Our DFT code, r²SCAN single point with band energies, 5 runs (12 atoms, 5×5×5 k-mesh): from 8 s (bands at 320 k-points) to 15 s (bands at 293 k-points) on 16 vCPUs (Intel Xeon), summing to 56 s.", "BoltzTraP2, band interpolation and Boltzmann transport (12 atoms, 5 bands, 599 irreducible k-points): 8 s on 4 vCPUs (AMD EPYC).", "Together these used 15 vCPU-minutes."]}}